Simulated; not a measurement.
{"formula": "Pb5Ge3O11", "space_group": "P3", "property": "the elastic constants, and the bulk, shear and Young's moduli", "method": {"name": "small strains, starting from the crystal as relaxed in LDA", "program": "our DFT code", "run_in": "LDA", "as_run": ["Our DFT code strained the relaxed crystal, in LDA."], "in_general": "The cell is strained slightly along each independent direction, its atoms are relaxed, and the elastic constants are read from the stresses, in the ground state's own method and magnetic order. The moduli are Hill's means for a dense polycrystal at 0 K. They say how a perfect crystal gives at first, and nothing of when it yields or breaks. Our DFT code, VASP or ABINIT gives the forces and stresses, and our own scripts fit the constants to them. Outside our DFT code they also relax the atoms, and they correct VASP's stress for its cutoff."}, "notes": ["Our DFT code strained the relaxed crystal, in LDA."], "values": {"bulk_modulus_in_GPa": 42, "shear_modulus_in_GPa": 23, "Young's_modulus_in_GPa": 59}, "structure": {"cell": {"a": 10.077, "c": 10.524}, "sites": [["Pb", "1a", 0, 0, 0], ["Pb", "1a", 0, 0, 0.3301], ["Pb", "1a", 0, 0, 0.6576], ["Pb", "1b", "1/3", "2/3", 0.3253], ["Pb", "1b", "1/3", "2/3", 0.6654], ["Pb", "1b", "1/3", "2/3", 0.994], ["Pb", "3d", 0.3961, 0.067, 0.5115], ["Pb", "3d", 0.4109, 0.0835, 0.1512], ["Pb", "3d", 0.4159, 0.3403, 0.8447], ["Ge", "3d", 0.0554, 0.7138, 0.1725], ["Ge", "3d", 0.0499, 0.3256, 0.8359], ["Ge", "3d", 0.0603, 0.7058, 0.4784], ["O", "3d", 0.0214, 0.616, 0.3236], ["O", "3d", 0.081, 0.8324, 0.8698], ["O", "3d", 0.1502, 0.5263, 0.8318], ["O", "3d", 0.1702, 0.4248, 0.1634], ["O", "3d", 0.1763, 0.1589, 0.4931], ["O", "3d", 0.1925, 0.1434, 0.165], ["O", "3d", 0.191, 0.4538, 0.4811], ["O", "3d", 0.2882, 0.0487, 0.6957], ["O", "3d", 0.3578, 0.0978, 0.949], ["O", "3d", 0.433, 0.424, 0.0607], ["O", "3d", 0.4378, 0.4287, 0.5923]], "relaxed_in": "LDA", "starting_structure": "a measured one from the Crystallography Open Database"}, "notes_on_the_results": {"notes": ["Elastic constants in GPa (atoms relaxed under strains of about 1%, x along a and y in the plane of a and b): C₁₁ = 70.2, C₁₂ = 27.0, C₁₃ = 22.2, C₃₃ = 100, C₄₄ = 21.1, C₁₄ = 0.0, C₁₅ = −1.9.", "A polycrystal, by Hill's mean: bulk modulus 42.2 GPa, shear modulus 23.5 GPa, Young's modulus 59.5 GPa, Poisson's ratio 0.27."]}, "run_times": {"this_calculation": ["Our DFT code, LDA relaxation in a fixed cell for the elastic constants, 5 runs (57 atoms, 3×3×3 k-mesh): from 44 s (4 steps) to 3.9 min (7 steps) on 16 vCPUs, summing to 12 min."]}}